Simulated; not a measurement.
{"material": "amorphous Si₅₀N₃₉H₁₁ at 2.552 g/cm³", "nominal_atomic_percent": {"H": 11.0, "N": 39.0, "Si": 50.0}, "how_its_cells_were_made": "Learned potentials (NEPs) cooled 6 melts of about 108 atoms (starting temperature 3600 to 4000 K) at 7.9 to 35 K/ps, at the stated density. Of several coolings of each, the amorphous one of lowest energy was annealed by the learned potential PET-MAD. The amorphous ones were 5 from NEP89 and 1 from the NEP fitted to PBEsol. VASP, in r²SCAN+rVV10 without spin, then relaxed each glass's atoms at 0 K. Springs hindered gas molecules from forming while it was hot. The density is an input. So fast a quench leaves far more dangling bonds than a real film has, and the composition may really crystallise or unmix.", "cell": "Number 6 of 6. One cell's values scatter about the glass's.", "atoms_in_the_cell": {"H": 11, "N": 43, "Si": 54}, "structure": {"method": "A learned potential's quench, last relaxed in r²SCAN+rVV10 by our DFT code.", "cubic_cell_side_angstrom": 11.149, "positions_angstrom": {"H": [[6.0, 7.04, 6.74], [1.08, 2.43, 7.52], [5.33, 4.42, 10.28], [3.48, 11.03, 1.16], [3.88, 3.0, 2.89], [1.74, 5.22, 3.12], [5.76, 10.39, 1.13], [3.02, 1.74, 4.1], [3.71, 0.12, 3.66], [4.27, 6.61, 10.24], [1.99, 7.08, 7.94]], "N": [[6.52, 10.86, 3.58], [7.79, 9.28, 10.78], [5.35, 10.03, 6.09], [6.23, 1.77, 1.46], [3.25, 8.77, 11.05], [7.11, 0.96, 5.82], [10.52, 5.13, 6.5], [2.12, 5.45, 5.87], [10.3, 9.51, 0.91], [4.56, 5.52, 4.64], [7.52, 10.18, 7.91], [0.39, 7.67, 5.99], [3.44, 7.85, 5.91], [8.97, 7.52, 7.5], [5.11, 4.2, 0.11], [2.97, 1.95, 9.2], [1.39, 10.92, 10.75], [8.1, 9.39, 5.24], [4.33, 8.41, 8.29], [1.33, 3.42, 7.56], [3.79, 10.84, 9.38], [8.31, 11.13, 1.66], [10.92, 0.99, 1.66], [8.78, 2.72, 2.37], [5.5, 8.11, 3.86], [3.87, 10.26, 3.66], [1.31, 0.14, 7.76], [3.13, 6.14, 1.22], [10.44, 9.01, 3.76], [6.64, 7.2, 9.23], [9.27, 0.74, 4.19], [5.68, 7.76, 0.86], [2.72, 7.67, 3.47], [6.23, 5.86, 2.49], [10.22, 9.97, 6.68], [5.64, 1.35, 7.99], [6.34, 3.28, 3.9], [8.0, 8.34, 2.44], [9.08, 6.84, 4.82], [1.52, 10.1, 5.04], [2.07, 4.36, 10.33], [0.36, 7.06, 1.91], [1.56, 9.63, 2.14]], "Si": [[8.3, 5.29, 4.62], [0.05, 8.77, 2.18], [2.4, 9.41, 3.63], [8.68, 5.48, 10.99], [6.38, 8.38, 10.52], [9.39, 1.09, 2.47], [4.04, 7.33, 0.38], [10.14, 1.74, 5.4], [8.84, 8.36, 4.02], [0.47, 4.03, 11.12], [7.51, 10.77, 9.68], [7.08, 3.01, 2.31], [0.05, 9.27, 5.36], [9.65, 4.17, 3.02], [4.61, 1.22, 9.38], [0.81, 2.39, 1.82], [10.53, 5.68, 1.32], [1.94, 6.52, 2.45], [4.44, 4.7, 7.96], [3.62, 4.56, 5.79], [4.37, 9.29, 9.76], [3.24, 4.57, 0.49], [8.17, 6.5, 8.76], [8.63, 9.22, 6.95], [9.57, 3.33, 10.01], [10.91, 11.07, 0.24], [6.12, 3.05, 7.56], [10.07, 6.77, 6.27], [6.61, 0.16, 1.91], [6.01, 2.28, 5.32], [0.35, 3.13, 4.12], [8.16, 4.09, 8.25], [6.35, 0.0, 7.03], [5.0, 2.26, 0.34], [0.85, 4.35, 6.16], [2.53, 3.58, 8.83], [1.96, 7.07, 6.46], [6.64, 4.91, 1.1], [10.72, 0.33, 7.43], [4.1, 7.2, 4.45], [8.6, 9.49, 1.14], [3.11, 2.62, 1.67], [6.38, 7.58, 2.43], [9.6, 0.87, 9.64], [6.12, 5.03, 4.03], [7.86, 11.05, 4.68], [3.98, 9.24, 6.82], [3.58, 1.97, 5.45], [5.38, 9.81, 4.33], [2.18, 0.39, 9.29], [2.4, 10.95, 6.38], [5.34, 6.98, 8.09], [2.46, 10.07, 0.72], [9.19, 3.9, 6.24]]}}, "density": {"method": "It's an input.", "g_per_cm3": 2.55}, "pressure": {"method": "The static pressure at that density, in r²SCAN+rVV10 by our DFT code.", "known_error": "It was within 1.5 GPa of VASP's in 19 films. It depends on the quench, and isn't a prediction of a deposited film's stress.", "gpa": -3.8}, "thermal_conductivity": {"method": "Calculated by the harmonic theory of Allen and Feldman, in r²SCAN+rVV10 without spin, by our plane-wave PAW DFT code. That relaxed the cell's atoms again at its volume, to 0.003 eV/Å, and found its force constants by perturbation theory, at 500 eV and the k-point (¼, ¼, ¼). They were interpolated to 4×4×4 wavevectors, with the long-ranged forces of the Born charges. A mode's diffusivity sums its couplings to the others by the heat flux, and we gave that sum's delta function a Gaussian's standard deviation of 1.5 meV, which is four spacings of the lower half of the modes. The modes have Bose–Einstein statistics, and the structure is frozen at every temperature. Anharmonicity, the long free paths of sound waves, any electrons' heat and a film's interfaces are left out.", "known_error": "It failed its check, and can read far too low. For 17 films of silicon nitride, silicon and carbon at room temperature, it gave a median 0.7 of the measured value, and 0.4 to 1.0 for eight in ten. It told them apart no better than one constant does. Hydrogenated silicon came out at a third of the measured value, and a bulk diamond-like carbon at under a tenth. Three carbon films read 0.8 to 1.5 at room temperature, and 0.4 to 0.9 at 100 K.", "cautions": ["Some of these results are doubtful; see the notes after them."], "at_300_k_w_per_m_k": 1.06, "along_x_y_and_z_at_300_k_w_per_m_k": [1.18, 1.01, 0.997], "by_temperature_w_per_m_k": {"100 K": 0.477, "150 K": 0.709, "200 K": 0.87, "250 K": 0.982, "300 K": 1.06, "400 K": 1.17, "500 K": 1.23, "600 K": 1.27}, "notes_on_the_results": {"cautions": ["In this cell, halving or doubling the Gaussian changes the value at 300 K by 11%.", "In this cell, halving or doubling the Gaussian changes the value at 100 K by 23%."]}}, "dielectric_response": {"method": "Perturbation theory in r²SCAN+rVV10 by our DFT code, on a shifted 2×2×2 mesh, with the ions' part from the harmonic modes at Γ. One soft mode can dominate that part in a cell.", "known_error": "These weren't checked against measurements, and defect levels in a quenched cell's gap can inflate them. In 16 cells the electronic constant was a median 7% above that of a method in VASP, and the static one 11%.", "electronic_dielectric_constant": 6.46, "static_dielectric_constant": 9.74, "mean_born_charges_e": {"H": -0.29, "N": -2.77, "Si": 2.27}}, "run_times": ["r²SCAN+rVV10 relaxation, perturbation theory with a field and Allen–Feldman sums in our DFT code (108 atoms): 681 s on 16 vCPUs (AMD EPYC)."]}